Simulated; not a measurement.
{"formula": "C14H26N4", "space_group": "P-1", "property": "band gap under pressure", "method": {"name": "r²SCAN+rVV10, from cells of slightly less and more volume with the shape and atoms relaxed, at 0 K", "program": "dft", "known_error": "In our tests of r²SCAN on nine mostly stiff crystals without moments, the gap's dE/d ln V was on average 1.0 eV from the measured one and its dE/dP 7 meV per GPa, though a soft crystal's error per GPa can be many times that."}, "notes": ["Its molecules, chains or layers are only weakly bound to one another, so the modulus, and any slope per GPa, is rough.", "The remaining notes are on the crystal's structure and ground state.", "In a crystal of molecules, the gap in r²SCAN+rVV10 was typically 35 to 45% narrower than by G₀W₀ in our tests."], "caution": "Some of these results are doubtful; see the notes after them.", "values": {"gap_slope_with_pressure_meV_per_GPa": -61.2, "gap_slope_with_log_volume_eV": 0.69, "least_direct_gap_slope_with_log_volume_eV": 0.51, "hydrostatic_bulk_modulus_GPa": 11.3}, "structure": {"cell": {"a": 4.707, "b": 6.045, "c": 12.365, "alpha": 84.11, "beta": 89.38, "gamma": 74.92}, "sites": [["C", "2i", 0.0374, 0.4154, 0.3626], ["C", "2i", 0.0847, 0.4948, 0.2441], ["C", "2i", 0.1255, 0.1488, 0.138], ["C", "2i", 0.2418, 0.1835, 0.405], ["C", "2i", 0.245, 0.986, 0.3369], ["C", "2i", 0.36, 0.0191, 0.2214], ["C", "2i", 0.3707, 0.5723, 0.9723], ["H", "2i", 0.0355, 0.9526, 0.8689], ["H", "2i", 0.0228, 0.9607, 0.3326], ["H", "2i", 0.0701, 0.5465, 0.4125], ["H", "2i", 0.0321, 0.3245, 0.7742], ["H", "2i", 0.1934, 0.5888, 0.6287], ["H", "2i", 0.1835, 0.1369, 0.4887], ["H", "2i", 0.2221, 0.1654, 0.0569], ["H", "2i", 0.3182, 0.4812, 0.2293], ["H", "2i", 0.276, 0.7399, 1.0013], ["H", "2i", 0.3835, 0.827, 0.3793], ["H", "2i", 0.4671, 0.2024, 0.4093], ["H", "2i", 0.4581, 0.852, 0.1919], ["H", "2i", 0.537, 0.1062, 0.2228], ["N", "2i", 0.0321, 0.6259, 0.8333], ["N", "2i", 0.2641, 0.4963, 0.8915]], "relaxed_in": "r²SCAN+rVV10", "starting_structure": "a measured one from the Crystallography Open Database"}, "ground_state": {"method": "r²SCAN+rVV10", "program": "dft", "energy_above_hull_meV_per_atom": 160, "band_gap_eV": 2.56, "magnetic_order": "none"}, "notes_on_the_results": {"notes": ["With 2% less and more volume (steps of 0.02 in ln V), and the shape and atoms relaxed, the pressure changes by +0.25 and −0.20 GPa, which is a bulk modulus of 11.3 GPa. Each 1% of volume changes a by 0.51%, b by 0.32% and c by 0.18%, and the angles too.", "The r²SCAN+rVV10 gap changes by −13 meV when squeezed and by +15 meV when stretched, so dE/d ln V is 0.69 eV and dE/dP is −61.2 meV per GPa.", "The least direct gap changes by −10 meV when squeezed and by +10 meV when stretched, so its dE/d ln V is 0.51 eV and its dE/dP is −45.5 meV per GPa.", "A slope of under 1 eV in the volume is within the method's error, so even its sign is unsure.", "The remaining notes are on the crystal's structure and ground state.", "Its volume ends 6% smaller than in the measured structure from which it began. The calculation leaves out thermal and zero-point expansion."]}, "run_times": {"this_property": ["r²SCAN+rVV10 relaxation in a fixed cell, 11 runs (44 atoms, 140 k-points): from 26 s (1 step) to 83 s (8 steps) on 16 vCPUs (Intel Xeon), summing to 9.4 min.", "r²SCAN+rVV10 single point with band energies, 3 runs (44 atoms, 30 k-points): from 11 s to 22 s (both of those: bands at 56 k-points) on 16 vCPUs (Intel Xeon), summing to 54 s.", "Together these used 2.8 vCPU-hours."]}}